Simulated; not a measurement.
{"formula": "Ba3Ga2Al4", "space_group": "P-6m2", "property": "plasma frequency and Fermi velocity", "method": {"name": "r²SCAN", "program": "The DFT code and BoltzTraP2 26.3.1", "known_error": "In our tests on 28 metals, its plasma frequencies missed the measured ones by 13% in the median and were mostly too high, most of all in the magnets Fe and FeSn, at 1.7 and 2.6 times the measured."}, "notes": ["BoltzTraP2 interpolated the bands from 616 irreducible k-points. The sums over the Fermi surface are at 300 K, without spin–orbit coupling. The plasma frequency is Drude's, unscreened. All electrons are taken to have one mean free path λ, which isn't calculated. Correlations that make electrons heavier are left out.", "These are the figures of the magnetic order that is given, and can change much with that order."], "caution": "The crystal's structure or ground state is in some doubt; see the notes after the results.", "structure": {"cell": {"a": 4.53, "c": 30.896}, "sites": [["Ba", "2g", 0, 0, 0.0809], ["Ba", "2g", 0, 0, 0.2503], ["Ba", "2g", 0, 0, 0.4154], ["Ga", "1c", "1/3", "2/3", 0], ["Ga", "1e", "2/3", "1/3", 0], ["Ga", "2h", "1/3", "2/3", 0.3329], ["Al", "1d", "1/3", "2/3", 0.5], ["Al", "1f", "2/3", "1/3", 0.5], ["Al", "2h", "1/3", "2/3", 0.1657], ["Al", "2i", "2/3", "1/3", 0.1657], ["Al", "2i", "2/3", "1/3", 0.3329]], "relaxed_in": "r²SCAN", "starting_structure": "a calculated one from the Alexandria database"}, "values": {"plasma_frequency_eV": 1.67, "rms_fermi_velocity_1e5_m_per_s": 2.67, "resistivity_times_mean_free_path_1e-16_ohm_m2": 56.2, "lowest_plasma_frequency_eV": 0.56, "highest_plasma_frequency_eV": 2.01, "resistivity_times_mean_free_path_along_best_axis_1e-16_ohm_m2": 39.9, "resistivity_times_mean_free_path_along_worst_axis_1e-16_ohm_m2": 313, "spin_polarisation_of_current_percent": 14}, "ground_state": {"method": "r²SCAN", "program": "dft", "energy_above_hull_meV_per_atom": 31, "magnetic_order": "ferrimagnetic", "kind_of_order_is_decided_in_this_method": false}, "notes_on_the_results": {"notes": ["The plasma frequency is 2.01 eV in the ab plane and 0.56 along c, with a root mean square of 1.67.", "The resistivity times λ is 39.9 × 10⁻¹⁶ Ω m² in the ab plane and 313 along c, with a harmonic mean of 56.2.", "The mean plasma frequency is 1.26 eV for the majority spin and 1.10 eV for the minority spin, which add in squares. In these sums the two spins have 0.28 and 0.18 states per eV and atom, with root-mean-square velocities of 2.59 and 2.77 × 10⁵ m/s. With one relaxation time, the current's spin polarisation is 14%, in favour of the majority spin.", "The remaining notes are on the crystal's structure and ground state.", "The magnetic order is undecided, since a rougher run with opposed spins, which are slight within the atomic spheres, ended near or below parallel spins and wasn't followed up. DFT often gives a metal weak moments that the real one lacks, so this one's may not be real."]}, "run_times": {"this_property": ["r²SCAN single point with band energies, 7 runs (18 atoms, 242 k-points, spin-polarised): from 40 s (bands at 28 k-points) to 2.7 min (bands at 616 k-points) on 16 vCPUs (AMD EPYC), summing to 13 min.", "BoltzTraP2, band interpolation and Boltzmann transport, 4 runs (18 atoms, 36 bands): from 4 s (28 irreducible k-points) to 18 s (616 irreducible k-points) on 4 vCPUs (Intel Xeon), summing to 35 s.", "Together these used 3.4 vCPU-hours."]}}